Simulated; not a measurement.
{"material": "La₀.₅Y₀.₅ScO₃/KTaO₃ on La₀.₅Y₀.₅ScO₃(001)", "family": "junctions of perovskite oxides", "design": {"substrate": "La0.5Y0.5ScO3", "face": "001", "first": "La0.5Y0.5ScO3", "second": "KTaO3"}, "junction": "La₀.₅Y₀.₅ScO₃/KTaO₃ on La₀.₅Y₀.₅ScO₃(001)", "structure": "perovskite", "substrate": "La₀.₅Y₀.₅ScO₃", "face": "(001)", "method": {"program": "dft", "version": "0.2.0 for most permittivities and relaxations of superlattices", "settings": "PAW at 520 eV. Each layer is relaxed in r²SCAN as a strained bulk crystal. Its band edges are those of a dielectric-dependent hybrid, which is PBE0 with its share of exact exchange set once to the inverse of the layer's electronic permittivity in r²SCAN. r²SCAN adds the shifts from a finer k-mesh and from spin–orbit coupling. The potentials at the atoms of an r²SCAN superlattice line up the two layers, whose middles are held while the interfaces relax, and the barriers are the mean of its two interfaces'."}, "check_against_measurements": {"summary": "The barrier for holes was compared with five measured junctions (Schafranek et al., 2011; Treske et al., 2015; Baniecki et al., 2017; Kim et al., 2019; Hoffmann et al., 2026), which are too few for a verdict. Two of the five are photoemission values that their authors think 0.3 and 0.4 eV too small, and two more junctions were left out since laboratories disagree. Its mean error was 0.58 eV in a value, more than the measured values' mean size of 0.34 eV, and 0.43 eV in a change between two junctions, which beats predicting no change (0.73 eV) only through one of the five. Two barriers calculated as 1.1 eV were measured as 0.16 and 0.30 eV, and one calculated as −0.54 eV as 0.15 eV. HSE06, which hadn't been chosen beforehand, did better on the same five, with 0.37 eV in a value and 0.16 eV in a change. The barrier for electrons did worse than predicting no change, with a mean error of 1.2 eV on six junctions, whose values were derived from valence offsets and gaps, or from tunnelling fits that their authors call underestimates (Kim et al., 2017 and 2019; Cho et al., 2021). Alloys and the gaps are unchecked.", "properties": {"barrier for holes": {"bar": "missed, with too few cases, an error in a change of 0.43 eV, against a bar of 0.35 and 0.73 for predicting no change, and an error in a value of 0.58 eV, against a bar of 0.17", "least_change_taken_as_resolved": "0.75 eV"}}, "failed": {"barrier for electrons": "an error in a change of 0.83 eV, against a bar of 0.13 and 0.27 for predicting no change"}}, "warnings": "An alloy is one small ordered cell, the interfaces are undoped, and the atoms don't vibrate. Whether a layer could be grown, or would relax its strain, separate or take another structure, is untested. Each bulk layer keeps a centre of inversion, so a ferroelectric is calculated unpolarised. The superlattice's free planes can polarise. In five junctions with a titanate, barring their moves in the plane changed the r²SCAN line-up by up to 0.05 eV. Relaxed in the DFT code's r²SCAN, eleven alloys' lattice constants lay from 0.1% below to 0.8% above the interpolated ones, so an alloy's strains can be out by that much. Two B cations in equal amounts are in rock-salt order, whose gap may be far from a random alloy's. The layers share an AO plane at one interface and a BO₂ plane at the other, and the barriers are the mean of the two. Those planes leave no charge even where the cations' valences differ, so any electron gas is left out.", "definitions": "The barrier for electrons is the second layer's conduction edge less the first's, and that for holes is the first's valence edge less the second's. Of the four methods, the last is the result, and the only one that the check against measurements speaks of. The substrate only sets the lattice in the plane. Strain is positive under tension, against a lattice that in an alloy is interpolated linearly between calculated ones.", "barriers_from_the_first_layer_into_the_second_eV": {"r²SCAN": {"electrons": -2.066, "holes": 0.118}, "HSE06": {"electrons": -2.404, "holes": 0.108}, "dielectric-dependent hybrid": {"electrons": -2.422, "holes": -0.003}, "that hybrid with spin–orbit coupling": {"electrons": -2.573, "holes": 0.013}}, "calculated_alignment": "between straddling and staggered, as one barrier is under 0.1 eV", "layers": [{"material": "La₀.₅Y₀.₅ScO₃", "is_an_ordered_model_of_an_alloy": true, "strains_along_the_cell_vectors_in_the_plane_percent": [0.0, 0.0], "principal_strains_in_the_plane_percent": [0.0, 0.0], "strain_along_the_growth_percent": 0.28, "mean_bonds_A": {"Sc–O": 2.104}, "mean_B_O_B_angles_degrees": {"in the plane": 145.0, "across the plane": 142.2}, "electronic_permittivity_r2scan": 4.5, "share_of_exact_exchange": 0.222, "orbitals_of_the_edges_r2scan": {"valence": {"O 2p": 0.952, "La 5p": 0.012, "La 5d": 0.012, "Y 4d": 0.015}, "conduction": {"O 2p": 0.038, "Sc 3d": 0.688, "La 5d": 0.098, "La 4f": 0.153, "Y 4d": 0.023}}, "gap_eV": {"r²SCAN": 4.562, "HSE06": 5.861, "dielectric-dependent hybrid": 6.325, "that hybrid with spin–orbit coupling": 6.313}, "structure_before_relaxing_A": {"symbols": ["O", "O", "O", "O", "O", "O", "O", "O", "O", "O", "O", "O", "Sc", "Sc", "Sc", "Sc", "La", "Y", "La", "Y"], "cell": [[5.653, 0.0, 0.0], [0.0, 5.653, 0.0], [0.0, 0.0, 7.995]], "positions": [[1.271925, 1.554575, -0.199864], [4.098425, 1.271925, 0.199864], [1.554575, 4.381075, -0.199864], [4.381075, 4.098425, 0.199864], [0.282666, 0.0, 1.99875], [2.543834, 2.8265, 1.99875], [1.271925, 1.554575, 4.197364], [4.098425, 1.271925, 3.797636], [1.554575, 4.381075, 4.197364], [4.381075, 4.098425, 3.797636], [-0.282666, 0.0, 5.99625], [3.109166, 2.8265, 5.99625], [0.0, 0.0, 0.0], [2.8265, 2.8265, 0.0], [0.0, 0.0, 3.9975], [2.8265, 2.8265, 3.9975], [2.8265, 0.0, 1.99875], [0.0, 2.8265, 1.99875], [2.8265, 0.0, 5.99625], [0.0, 2.8265, 5.99625]]}, "structure_after_relaxing_A": {"symbols": ["O", "O", "O", "O", "O", "O", "O", "O", "O", "O", "O", "O", "Sc", "Sc", "Sc", "Sc", "La", "Y", "La", "Y"], "cell": [[5.653, 0.0, 0.0], [0.0, 5.653, 0.0], [0.0, 0.0, 8.017185]], "positions": [[1.106468, 1.728675, 7.497198], [3.967529, 1.140489, 0.43482], [1.685471, 4.512511, 7.582365], [4.546532, 3.924325, 0.519987], [0.558162, 0.320063, 2.004296], [2.11517, 2.987919, 2.004296], [1.106468, 1.728675, 4.52858], [3.967529, 1.140489, 3.573772], [1.685471, 4.512511, 4.443413], [4.546532, 3.924325, 3.488605], [5.094838, -0.320063, 6.012889], [3.53783, 2.665081, 6.012889], [-0.0, -0.0, 0.0], [2.8265, 2.8265, 0.0], [-0.0, -0.0, 4.008592], [2.8265, 2.8265, 4.008592], [2.876827, -0.260937, 2.004296], [-0.089984, 2.540312, 2.004296], [2.776173, 0.260937, 6.012889], [0.089984, 3.112688, 6.012889]]}}, {"material": "KTaO₃", "is_an_ordered_model_of_an_alloy": false, "strains_along_the_cell_vectors_in_the_plane_percent": [0.18, 0.18], "principal_strains_in_the_plane_percent": [0.18, 0.18], "strain_along_the_growth_percent": -0.06, "mean_bonds_A": {"Ta–O": 1.997}, "mean_B_O_B_angles_degrees": {"in the plane": 180.0, "across the plane": 180.0}, "electronic_permittivity_r2scan": 4.92, "share_of_exact_exchange": 0.203, "orbitals_of_the_edges_r2scan": {"valence": {"O 2p": 1.0}, "conduction": {"Ta 5d": 1.0}}, "gap_eV": {"r²SCAN": 2.613, "HSE06": 3.565, "dielectric-dependent hybrid": 3.9, "that hybrid with spin–orbit coupling": 3.753}, "structure_before_relaxing_A": {"symbols": ["O", "O", "O", "O", "O", "O", "O", "O", "O", "O", "O", "O", "Ta", "Ta", "Ta", "Ta", "K", "K", "K", "K"], "cell": [[5.653, 0.0, 0.0], [0.0, 5.653, 0.0], [0.0, 0.0, 7.971527]], "positions": [[1.271925, 1.554575, -0.199298], [4.098425, 1.271925, 0.199298], [1.554575, 4.381075, -0.199298], [4.381075, 4.098425, 0.199298], [0.282636, 0.0, 1.992882], [2.543864, 2.8265, 1.992882], [1.271925, 1.554575, 4.185062], [4.098425, 1.271925, 3.786465], [1.554575, 4.381075, 4.185062], [4.381075, 4.098425, 3.786465], [-0.282636, 0.0, 5.978645], [3.109136, 2.8265, 5.978645], [0.0, 0.0, 0.0], [2.8265, 2.8265, 0.0], [0.0, 0.0, 3.985764], [2.8265, 2.8265, 3.985764], [2.8265, 0.0, 1.992882], [0.0, 2.8265, 1.992882], [2.8265, 0.0, 5.978645], [0.0, 2.8265, 5.978645]]}, "structure_after_relaxing_A": {"symbols": ["O", "O", "O", "O", "O", "O", "O", "O", "O", "O", "O", "O", "Ta", "Ta", "Ta", "Ta", "K", "K", "K", "K"], "cell": [[5.653, 0.0, 0.0], [0.0, 5.653, 0.0], [0.0, 0.0, 7.975267]], "positions": [[1.413252, 1.413256, 7.975237], [4.239752, 1.413244, 3e-05], [1.413248, 4.239756, 7.975237], [4.239748, 4.239744, 3e-05], [3e-05, -2e-05, 1.993817], [2.82647, 2.82648, 1.993817], [1.413252, 1.413256, 3.987664], [4.239752, 1.413244, 3.987603], [1.413248, 4.239756, 3.987664], [4.239748, 4.239744, 3.987603], [5.65297, 2e-05, 5.98145], [2.82653, 2.82652, 5.98145], [0.0, -0.0, -0.0], [2.8265, 2.8265, -0.0], [0.0, -0.0, 3.987633], [2.8265, 2.8265, 3.987633], [2.826535, -1.3e-05, 1.993817], [-3.5e-05, 2.826487, 1.993817], [2.826465, 1.3e-05, 5.98145], [3.5e-05, 2.826513, 5.98145]]}}], "superlattice": {"thicknesses_A": {"KTaO₃": 21.9, "La₀.₅Y₀.₅ScO₃": 26.1}, "atoms_held": [1, 3, 6, 8, 11, 14, 17, 20, 23, 26, 29, 31, 34, 36, 39, 42, 45, 48, 51, 53, 56, 59, 63, 66, 70, 73, 76, 79, 82, 85, 89, 92, 95, 98, 102, 105, 108, 111, 115, 118], "structure_before_relaxing_A": {"symbols": ["O", "O", "O", "O", "O", "O", "O", "O", "O", "O", "O", "O", "O", "O", "O", "O", "O", "O", "O", "O", "O", "O", "O", "O", "O", "O", "O", "O", "O", "O", "O", "O", "O", "Ta", "Ta", "Ta", "Ta", "Ta", "Ta", "Ta", "Ta", "Ta", "Ta", "Ta", "K", "K", "K", "K", "K", "K", "K", "K", "K", "K", "K", "O", "O", "O", "O", "O", "O", "O", "O", "O", "O", "O", "O", "O", "O", "O", "O", "O", "O", "O", "O", "O", "O", "O", "O", "O", "O", "O", "O", "O", "O", "O", "O", "O", "O", "O", "O", "O", "O", "O", "Sc", "Sc", "Sc", "Sc", "Sc", "Sc", "Sc", "Sc", "Sc", "Sc", "Sc", "Sc", "Sc", "La", "La", "La", "Y", "Y", "Y", "La", "La", "La", "La", "Y", "Y", "Y"], "cell": [[5.653, 0.0, 0.0], [0.0, 5.653, 0.0], [0.0, 0.0, 47.987836]], "positions": [[1.413252, 1.413256, 47.987806], [1.413252, 1.413256, 7.975237], [1.413252, 1.413256, 15.950504], [4.239752, 1.413244, 7.975297], [4.239752, 1.413244, 15.950564], [1.413248, 4.239756, 47.987806], [1.413248, 4.239756, 7.975237], [1.413248, 4.239756, 15.950504], [4.239748, 4.239744, 7.975297], [4.239748, 4.239744, 15.950564], [3e-05, 5.65298, 1.993817], [3e-05, 5.65298, 9.969084], [3e-05, 5.65298, 17.944351], [2.82647, 2.82648, 1.993817], [2.82647, 2.82648, 9.969084], [2.82647, 2.82648, 17.944351], [1.413252, 1.413256, 3.987664], [1.413252, 1.413256, 11.962931], [1.413252, 1.413256, 19.938198], [4.239752, 1.413244, 3.987603], [4.239752, 1.413244, 11.96287], [4.239752, 1.413244, 19.938137], [1.413248, 4.239756, 3.987664], [1.413248, 4.239756, 11.962931], [1.413248, 4.239756, 19.938198], [4.239748, 4.239744, 3.987603], [4.239748, 4.239744, 11.96287], [4.239748, 4.239744, 19.938137], [5.65297, 2e-05, 5.98145], [5.65297, 2e-05, 13.956717], [2.82653, 2.82652, 5.98145], [2.82653, 2.82652, 13.956717], [2.82653, 2.82652, 21.931984], [-0.0, -0.0, 0.0], [-0.0, -0.0, 7.975267], [-0.0, -0.0, 15.950534], [2.8265, 2.8265, 7.975267], [2.8265, 2.8265, 15.950534], [-0.0, -0.0, 3.987633], [-0.0, -0.0, 11.9629], [-0.0, -0.0, 19.938167], [2.8265, 2.8265, 3.987633], [2.8265, 2.8265, 11.9629], [2.8265, 2.8265, 19.938167], [2.826535, 5.652987, 1.993817], [2.826535, 5.652987, 9.969084], [2.826535, 5.652987, 17.944351], [5.652965, 2.826487, 1.993817], [5.652965, 2.826487, 9.969084], [5.652965, 2.826487, 17.944351], [2.826465, 1.3e-05, 5.98145], [2.826465, 1.3e-05, 13.956717], [3.5e-05, 2.826513, 5.98145], [3.5e-05, 2.826513, 13.956717], [3.5e-05, 2.826513, 21.931984], [1.106468, 1.728675, 23.416294], [1.106468, 1.728675, 31.433479], [1.106468, 1.728675, 39.450664], [3.967529, 1.140489, 24.371101], [3.967529, 1.140489, 32.388286], [3.967529, 1.140489, 40.405471], [3.967529, 1.140489, 0.43482], [1.685471, 4.512511, 23.501461], [1.685471, 4.512511, 31.518646], [1.685471, 4.512511, 39.535831], [4.546532, 3.924325, 24.456268], [4.546532, 3.924325, 32.473453], [4.546532, 3.924325, 40.490638], [4.546532, 3.924325, 0.519987], [0.558162, 0.320063, 25.940577], [0.558162, 0.320063, 33.957762], [0.558162, 0.320063, 41.974947], [2.11517, 2.987919, 25.940577], [2.11517, 2.987919, 33.957762], [2.11517, 2.987919, 41.974947], [1.106468, 1.728675, 28.464861], [1.106468, 1.728675, 36.482046], [1.106468, 1.728675, 44.499231], [3.967529, 1.140489, 27.510053], [3.967529, 1.140489, 35.527238], [3.967529, 1.140489, 43.544423], [1.685471, 4.512511, 28.379694], [1.685471, 4.512511, 36.396879], [1.685471, 4.512511, 44.414064], [4.546532, 3.924325, 27.424886], [4.546532, 3.924325, 35.442071], [4.546532, 3.924325, 43.459256], [5.094838, 5.332937, 21.931985], [5.094838, 5.332937, 29.94917], [5.094838, 5.332937, 37.966355], [5.094838, 5.332937, 45.98354], [3.53783, 2.665081, 29.94917], [3.53783, 2.665081, 37.966355], [3.53783, 2.665081, 45.98354], [-0.0, -0.0, 23.936281], [-0.0, -0.0, 31.953466], [-0.0, -0.0, 39.970651], [2.8265, 2.8265, 23.936281], [2.8265, 2.8265, 31.953466], [2.8265, 2.8265, 39.970651], [2.8265, 2.8265, 0.0], [-0.0, -0.0, 27.944873], [-0.0, -0.0, 35.962058], [-0.0, -0.0, 43.979243], [2.8265, 2.8265, 27.944873], [2.8265, 2.8265, 35.962058], [2.8265, 2.8265, 43.979243], [2.876827, 5.392063, 25.940577], [2.876827, 5.392063, 33.957762], [2.876827, 5.392063, 41.974947], [5.563016, 2.540312, 25.940577], [5.563016, 2.540312, 33.957762], [5.563016, 2.540312, 41.974947], [2.776173, 0.260937, 21.931985], [2.776173, 0.260937, 29.94917], [2.776173, 0.260937, 37.966355], [2.776173, 0.260937, 45.98354], [0.089984, 3.112688, 29.94917], [0.089984, 3.112688, 37.966355], [0.089984, 3.112688, 45.98354]]}, "structure_after_relaxing_A": {"symbols": ["O", "O", "O", "O", "O", "O", "O", "O", "O", "O", "O", "O", "O", "O", "O", "O", "O", "O", "O", "O", "O", "O", "O", "O", "O", "O", "O", "O", "O", "O", "O", "O", "O", "Ta", "Ta", "Ta", "Ta", "Ta", "Ta", "Ta", "Ta", "Ta", "Ta", "Ta", "K", "K", "K", "K", "K", "K", "K", "K", "K", "K", "K", "O", "O", "O", "O", "O", "O", "O", "O", "O", "O", "O", "O", "O", "O", "O", "O", "O", "O", "O", "O", "O", "O", "O", "O", "O", "O", "O", "O", "O", "O", "O", "O", "O", "O", "O", "O", "O", "O", "O", "Sc", "Sc", "Sc", "Sc", "Sc", "Sc", "Sc", "Sc", "Sc", "Sc", "Sc", "Sc", "Sc", "La", "La", "La", "Y", "Y", "Y", "La", "La", "La", "La", "Y", "Y", "Y"], "cell": [[5.653, 0.0, 0.0], [0.0, 5.653, 0.0], [0.0, 0.0, 47.987836]], "positions": [[1.132741, 1.552382, 47.496065], [1.413252, 1.413256, 7.975237], [1.408256, 1.415839, 15.923533], [4.239752, 1.413244, 7.975297], [4.239252, 1.418584, 15.965139], [1.515179, 4.420893, 47.525376], [1.413248, 4.239756, 7.975237], [1.410394, 4.243117, 15.926227], [4.239748, 4.239744, 7.975297], [4.235287, 4.243001, 15.966733], [0.141887, 5.661592, 1.947024], [3e-05, 5.65298, 9.969084], [0.061679, 5.652989, 17.933939], [2.735342, 2.821414, 2.052515], [2.82647, 2.82648, 9.969084], [2.74442, 2.819263, 17.929728], [1.419793, 1.389596, 4.034106], [1.413252, 1.413256, 11.962931], [1.421761, 1.394443, 20.07801], [4.25681, 1.393819, 3.961447], [4.239752, 1.413244, 11.96287], [4.200756, 1.378446, 19.827846], [1.410173, 4.233424, 4.030552], [1.413248, 4.239756, 11.962931], [1.468827, 4.304697, 20.076596], [4.258859, 4.237424, 3.958971], [4.239748, 4.239744, 11.96287], [4.246963, 4.234966, 19.812233], [5.641053, -0.006288, 5.981859], [5.65297, 2e-05, 13.956717], [2.844608, 2.823115, 6.000989], [2.82653, 2.82652, 13.956717], [3.06036, 2.757225, 21.83145], [-0.070771, 0.006319, 0.018568], [0.0, 0.0, 7.975267], [0.002768, 0.004844, 15.941573], [2.8265, 2.8265, 7.975267], [2.819198, 2.831298, 15.941092], [0.025192, -0.023911, 4.023216], [0.0, 0.0, 11.9629], [-0.032967, 0.068835, 19.935837], [2.835907, 2.799998, 3.95814], [2.8265, 2.8265, 11.9629], [2.847208, 2.917902, 19.932803], [2.834578, 5.610192, 2.049145], [2.826535, 5.652987, 9.969084], [2.815474, 5.676554, 17.899534], [5.66156, 2.790671, 2.031705], [5.652965, 2.826487, 9.969084], [5.65306, 2.841604, 17.913714], [2.836936, -0.009057, 5.990248], [2.826465, 1.3e-05, 13.956717], [0.003117, 2.818018, 5.98914], [3.5e-05, 2.826513, 13.956717], [0.031293, 2.900462, 22.011492], [1.376659, 1.483003, 23.618986], [1.106468, 1.728675, 31.433479], [1.106297, 1.731019, 39.442866], [4.091028, 1.146424, 24.276738], [3.967529, 1.140489, 32.388286], [3.968456, 1.154698, 40.406714], [4.032006, 1.108055, 0.03645], [1.846714, 4.546382, 23.646982], [1.685471, 4.512511, 31.518646], [1.679489, 4.517667, 39.535926], [4.567227, 3.923052, 24.516363], [4.546532, 3.924325, 32.473453], [4.534424, 3.939907, 40.498857], [4.534271, 4.012404, 0.037733], [0.560577, 0.276385, 25.992942], [0.558162, 0.320063, 33.957762], [0.550399, 0.339807, 41.958989], [2.132392, 2.979522, 25.981102], [2.11517, 2.987919, 33.957762], [2.100177, 2.988533, 41.954276], [1.11972, 1.721983, 28.475819], [1.106468, 1.728675, 36.482046], [1.063768, 1.758792, 44.493401], [3.994729, 1.157406, 27.496114], [3.967529, 1.140489, 35.527238], [3.938364, 1.13265, 43.551215], [1.684358, 4.498413, 28.41731], [1.685471, 4.512511, 36.396879], [1.706095, 4.559668, 44.335412], [4.559055, 3.919418, 27.462107], [4.546532, 3.924325, 35.442071], [4.550757, 3.919154, 43.489857], [5.334172, 5.607898, 21.851018], [5.089451, 5.334134, 29.965531], [5.094838, 5.332937, 37.966355], [5.184553, 5.408922, 45.952924], [3.547197, 2.657794, 29.962701], [3.53783, 2.665081, 37.966355], [3.431895, 2.699108, 45.927676], [0.094822, -0.071369, 24.003129], [0.0, 0.0, 31.953466], [-0.004998, 0.010123, 39.95963], [2.824295, 2.799325, 24.017543], [2.8265, 2.8265, 31.953466], [2.821107, 2.829995, 39.960593], [2.857801, 2.860349, -0.011006], [0.009801, -0.009674, 27.968389], [0.0, 0.0, 35.962058], [0.005794, 0.016615, 43.938551], [2.842495, 2.834765, 27.966638], [2.8265, 2.8265, 35.962058], [2.781355, 2.82736, 43.953714], [2.90818, 5.416754, 25.916588], [2.876827, 5.392063, 33.957762], [2.868328, 5.392567, 41.96296], [5.581255, 2.517935, 25.984512], [5.563016, 2.540312, 33.957762], [5.548287, 2.553509, 41.97126], [2.804693, 0.213575, 22.066526], [2.777761, 0.262489, 29.957038], [2.776173, 0.260937, 37.966355], [2.77359, 0.237584, 45.95136], [0.097386, 3.115055, 29.947501], [0.089984, 3.112688, 37.966355], [-0.010303, 3.111556, 45.988861]]}}, "run_times": ["r²SCAN relaxation of a strained layer in the DFT code, 4 runs (20 atoms): 29 to 99 s each on 16 vCPUs (AMD EPYC).", "r²SCAN bands and permittivity of a strained layer in the DFT code, 2 runs (20 atoms): 66 to 88 s each on 16 vCPUs (AMD EPYC, Intel Xeon).", "r²SCAN, HSE06, dielectric-dependent hybrid and spin–orbit levels of a strained layer in the DFT code, 2 runs (20 atoms): 55 to 155 s each on 16 vCPUs (AMD EPYC).", "r²SCAN relaxation of the superlattice (120 atoms): 370 s on 16 vCPUs (AMD EPYC)."]}